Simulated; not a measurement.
{"formula": "Ag2Ni2O5", "space_group": "Fmmm", "property": "plasma frequency and Fermi velocity", "method": {"name": "r²SCAN+U (U = 2.4 eV on Ni)", "program": "The DFT code and BoltzTraP2 26.3.1", "known_error": "In our tests on 28 metals, its plasma frequencies missed the measured ones by 13% in the median and were mostly too high, most of all in the magnets Fe and FeSn, at 1.7 and 2.6 times the measured."}, "notes": ["BoltzTraP2 interpolated the bands from 1248 irreducible k-points. The sums over the Fermi surface are at 300 K, without spin–orbit coupling. The plasma frequency is Drude's, unscreened. All electrons are taken to have one mean free path λ, which isn't calculated. Correlations that make electrons heavier are left out.", "These figures depend on the U, and this method can leave a real Mott insulator metallic.", "These are the figures of the magnetic order that is given, and can change much with that order.", "The remaining notes are on the crystal's structure and ground state.", "r²SCAN+U can choose the wrong magnetic order, or give one to a crystal that really has none."], "caution": "The crystal's structure or ground state is in some doubt; see the notes after the results.", "structure": {"cell": {"a": 5.429, "b": 6.994, "c": 10.455}, "sites": [["Ag", "8i", 0, 0, 0.2268], ["Ni", "8e", 0.25, 0.25, 0], ["O", "4a", 0, 0, 0], ["O", "16m", 0, 0.2077, 0.3755]], "relaxed_in": "r²SCAN+U (U = 2.4 eV on Ni)", "starting_structure": "a calculated one from the Alexandria database"}, "values": {"plasma_frequency_eV": 1.6, "rms_fermi_velocity_1e5_m_per_s": 1.93, "resistivity_times_mean_free_path_1e-16_ohm_m2": 43.8, "lowest_plasma_frequency_eV": 0.82, "highest_plasma_frequency_eV": 2.12, "resistivity_times_mean_free_path_along_best_axis_1e-16_ohm_m2": 31.4, "resistivity_times_mean_free_path_along_worst_axis_1e-16_ohm_m2": 123}, "ground_state": {"method": "r²SCAN+U", "program": "dft", "energy_above_hull_meV_per_atom": 229, "magnetic_order": "antiferromagnetic"}, "notes_on_the_results": {"notes": ["The plasma frequency is 2.12 eV along b, 1.58 along c and 0.82 along a, with a root mean square of 1.60. On their own k-mesh, these sums have 0.29 states per eV and atom at the Fermi level.", "The resistivity times λ is 31.4 × 10⁻¹⁶ Ω m² along b, 35.0 along c and 123 along a, with a harmonic mean of 43.8.", "The remaining notes are on the crystal's structure and ground state.", "Against the structure on which the magnetic orders were first compared, the lowest one's relaxation strains the crystal by up to 1.2%.", "The crystal comes out as a metal with its U, which suits insulators: a U favours moments, and an order of charges or orbitals that would open a gap can be missed."]}, "run_times": {"this_property": ["r²SCAN+U single point with band energies, 10 runs (18 atoms, 576 k-points, spin-polarised): from 36 s (bands at 248 k-points) to 2.3 min (bands at 320 k-points) on 16 vCPUs, summing to 12 min.", "BoltzTraP2, band interpolation and Boltzmann transport, 4 runs (18 atoms, 12 bands): from 8 s (197 irreducible k-points) to 19 s (1,248 irreducible k-points) on 4 vCPUs (Intel Xeon), summing to 45 s.", "Together these used 3.3 vCPU-hours."]}}